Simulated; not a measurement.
{"formula": "Y2Rh4Pt2B", "space_group": "I4/mmm", "property": "relaxed structure and formation energy", "method": {"name": "r²SCAN", "program": "our DFT code", "known_error": "On alloys and other crystals with few anions or none in our tests, it missed measured formation enthalpies by 0.05 eV per atom and volumes by 1.5% on average. Its competing phases and elements may have used any of our builds. Put on one zero, their energies agreed within 0.13 meV per atom in nine of ten, but about one magnetic run in fifty ended in another state."}, "notes": ["A learned potential took the relaxation's first steps, and DFT finished it. No distortion of lower symmetry was looked for, except any that an order of spins or orbitals brings, so the crystal may be unstable against one.", "The values with spin–orbit coupling rest on a further run, with no atom moved. All the others leave it out. In our tests on six compounds, our DFT code and VASP differed by 0.01 eV per atom on average in the coupling's effect on the formation energy.", "The hull is built from a list of measured and predicted phases of these elements, in the same method. Most of those were relaxed by a learned potential and then loosely by DFT, which in a few left the potential's cell as it was.", "In our tests the cohesive energies of 22 transition metals missed by 0.4 eV per atom on average, and a compound carries its elements' errors in proportion.", "The states at the Fermi level are averaged over about 0.1 eV.", "The formation energy is relative to hcp Y (ferromagnetic in r²SCAN, unlike the real metal; the moments lower that metal by about 40 meV per Y atom), fcc Rh, fcc Pt and α-rhombohedral B.", "Our list of phases has no other structure of this formula, so none was compared."], "structure": {"cell": {"a": 5.847, "c": 8.137}, "sites": [["Y", "4d", 0, 0.5, 0.25], ["Rh", "8h", 0.2553, 0.2553, 0], ["Pt", "4e", 0, 0, 0.2603], ["B", "2a", 0, 0, 0]], "relaxed_in": "r²SCAN", "before_relaxation": {"source": "a calculated one from the Alexandria database", "space_group": "I4/mmm", "cell": {"a": 5.893, "c": 8.217}, "sites": [["Y", "4d", 0, 0.5, 0.25], ["Rh", "8h", 0.2555, 0.2555, 0], ["Pt", "4e", 0, 0, 0.2597], ["B", "2a", 0, 0, 0]]}}, "values": {"formation_energy_eV_per_atom": -0.897, "energy_above_hull_meV_per_atom": 0, "cohesive_energy_eV_per_atom": 6.18, "band_gap_eV": 0.0, "states_at_fermi_level_per_eV_per_atom": 0.84, "unenhanced_sommerfeld_coefficient_mJ_per_K2_per_mol_of_atoms": 1.99, "density_g_per_cm3": 11.83, "volume_Å3_per_atom": 15.45, "magnetic_order": "none", "formation_energy_with_spin_orbit_eV_per_atom": -0.883, "band_gap_with_spin_orbit_eV": 0.0, "states_at_fermi_level_with_spin_orbit_per_eV_per_atom": 0.83, "dimensions_of_bonding": 3, "is_polar": false, "nearest_neighbours_Å": {"Rh–B": 2.11, "Pt–B": 2.12, "Y–Rh": 2.9}, "neighbours": {"Y": "8 Rh at 2.90 Å and 4 Pt at 2.92 Å [cuboctahedron]", "Rh": "1 B at 2.11 Å, 4 Pt (2 at 2.81 and 2 at 2.99 Å), 4 Rh (2 at 2.86 and 2 at 2.99 Å) and 4 Y at 2.90 Å", "Pt": "1 B at 2.12 Å, 8 Rh (4 at 2.81 and 4 at 2.99 Å) and 4 Y at 2.92 Å", "B": "4 Rh at 2.11 Å and 2 Pt at 2.12 Å [BRh₄Pt₂ octahedron]"}, "shortest_distances_of_other_pairs_Å": {"Pt–Pt": 3.9}, "lowest_mixture_of_other_formulas": [{"formula": "YRh3B", "space_group": "Pm-3m", "share_of_atoms": 0.37, "formation_energy_eV_per_atom": -0.828, "structure_is_from": "the Materials Project"}, {"formula": "Y2Rh6B", "space_group": "Fm-3m", "share_of_atoms": 0.333, "formation_energy_eV_per_atom": -0.753, "structure_is_from": "OQMD"}, {"formula": "YPt3", "space_group": "Pm-3m", "share_of_atoms": 0.296, "formation_energy_eV_per_atom": -1.057, "structure_is_from": "the Materials Project"}], "energy_above_that_mixture_meV_per_atom": -26}, "notes_on_the_results": {"notes": ["The relaxed crystal is itself among the listed phases, one from Alexandria.", "Weak moments appear on a coarse mesh of k-points, but not on the finest."]}, "run_times": {"relaxation_and_ground_state": ["The learned potential PET-MAD, first guess at the structure, which DFT may not use (9 atoms): 13 s on 4 vCPUs (AMD EPYC).", "Our DFT code, r²SCAN single point, 17 runs: from 7 s (9 atoms, 6×6×6 k-mesh, light settings) to 32 s (9 atoms, 600 k-points, spin-polarised) on 4 vCPUs (AMD EPYC), summing to 5.6 min.", "Our DFT code, r²SCAN single point (18 atoms, 108 k-points, spin-polarised, light settings): 12 s on 16 vCPUs (AMD EPYC).", "Our DFT code, r²SCAN relaxation, 2 runs (9 atoms, 7×7×7 k-mesh, spin-polarised, 5 steps): 16 s each on 16 vCPUs (AMD EPYC).", "Our DFT code, r²SCAN single point with band energies (9 atoms, 7×7×7 k-mesh, bands at 150 k-points): 9 s on 16 vCPUs (AMD EPYC).", "Our DFT code, r²SCAN single point with density of states (9 atoms, 5×5×5 k-mesh, 10×10×10 k-mesh for the density of states): 15 s on 4 vCPUs (AMD EPYC).", "Our DFT code, r²SCAN+SOC single point with density of states (9 atoms, 5×5×5 k-mesh, 10×10×10 k-mesh for the density of states): 15 s on 16 vCPUs (AMD EPYC).", "Together these used 43 vCPU-minutes."]}}